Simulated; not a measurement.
{"formula": "HfCo4Pd", "space_group": "F-43m", "property": "orbital make-up of the electronic states", "method": {"name": "r²SCAN, with Löwdin's projections of the states", "program": "our DFT code", "known_error": "In our tests on 61 crystals, our DFT code and VASP agreed within 0.05 eV on a centre and 1 point on a share nine times in ten, but another choice of orbitals often changes a share by 10 to 60% of itself, and typically moves a centre by 0.1 eV, or by 0.3 for an early metal's d and 0.7 for a metal's p."}, "notes": ["Our DFT code projects the states on free atoms' orbitals, made orthogonal by Löwdin's method, and our own script averages over energy, so counts and shares are approximate.", "A shell's centre is the mean energy of the middle 80% of its filled states, over all its element's atoms, and its marks are the means around their 10% and 90% points. Its count includes its share of the bonds, so a formally empty shell has one too.", "Energies are from the Fermi level, and states are counted down to −12 eV, or −17 for Hf 5d. A shell may have gaps between its marks, so its centre is a mean and needn't be a level. Weight in a distant band can pull a mark far out, and the centre too.", "Densities of states are of both spins, and are converged to about 5%, except beside narrow peaks and in dips. Those at the Fermi level are averaged over about 0.1 eV, so beside a steep edge they take in its tail.", "The rest of the states lies in shells that aren't named, such as most elements' outer s, or in no orbital, as between the atoms. Most metals' empty p shells aren't projected on, so their neighbours' counts and shares take in part of that weight.", "These states are calculated without spin–orbit coupling, which would split Hf 5d.", "The remaining notes are on the crystal's structure and ground state.", "r²SCAN puts the magnetic metals Cr, Fe and Co too low in energy beside many of their compounds, so one that has been made can seem unstable, most of all where that element is among its competing phases.", "r²SCAN can give a metal moments that are too large, or that the real one lacks, and can choose the wrong order."], "structure": {"cell": {"a": 6.775}, "sites": [["Hf", "4a", 0, 0, 0], ["Co", "16e", 0.6252, 0.6252, 0.6252], ["Pd", "4c", 0.25, 0.25, 0.25]], "relaxed_in": "r²SCAN", "starting_structure": "a calculated one from the Alexandria database"}, "values": {"filled_shells": {"Hf 5d": {"electrons_per_atom": 3.2, "centre_eV": -2.85, "lower_mark_eV": -5.4, "upper_mark_eV": -0.5}, "Co 3d": {"electrons_per_atom": 7.7, "centre_eV": -2.89, "lower_mark_eV": -4.8, "upper_mark_eV": -1.0}, "Pd 4d": {"electrons_per_atom": 9.3, "centre_eV": -3.39, "lower_mark_eV": -5.1, "upper_mark_eV": -1.4}}, "states_at_the_fermi_level_per_eV_per_atom": 1.07, "mean_states_per_eV_per_atom_in_ranges_from_the_fermi_level": {"−1.5 to 0 eV": 0.86, "−0.3 to 0 eV": 0.81, "0 to 0.3 eV": 1.27, "0 to 1.5 eV": 0.94}, "shares_at_the_fermi_level_percent": {"Co 3d": 73, "Hf 5d": 11, "Pd 4d": 8, "the rest": 9}, "states_at_the_fermi_level_per_eV_per_atom_of_its_element": {"Hf 5d": 0.7, "Co 3d": 1.17, "Pd 4d": 0.49}}, "ground_state": {"method": "r²SCAN", "program": "our DFT code", "energy_above_hull_meV_per_atom": 70, "magnetic_order": "ferromagnetic"}, "notes_on_the_results": {"notes": ["Within 1.5 eV of the Fermi level the density of states, per eV and atom and averaged over about 0.1 eV, is highest (1.46) at +0.30 eV. It stays above half of that from −0.23 to +1.08 eV. Within 1.5 eV of the Fermi level it is lowest (0.40) at +1.30 eV."]}, "run_times": {"this_property": ["Our DFT code, r²SCAN single point with density of states (6 atoms, 9×9×9 k-mesh, 17×17×17 k-mesh for the density of states, spin-polarised): 74 s on 4 vCPUs (AMD EPYC)."]}}